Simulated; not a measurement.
{"property": "capture of carriers at a defect's level", "host": "rock-salt MgO", "formula": "MgO", "space_group": "Fm-3m", "defect": "Nb on a site of Mg", "symbol": "Nb_Mg", "level": "(+3/+2)", "series": ["Capture at the levels of Nb_Mg in rock-salt MgO", "Capture at the (+3/+2) level of Nb_Mg in rock-salt MgO, alone and with a neighbouring defect", "Capture at the (+3/+2) level of defects on a site of Mg in rock-salt MgO", "Capture at the (+3/+2) level of Nb on a cation's site, in several hosts"], "method": "Every value is calculated by DFT, and not measured, in our plane-wave PAW DFT code. Each is under its method's name: the screened hybrid HSE06; DD-r²SCAN, which is r²SCAN with a share of 1/ε∞ = 0.333 of unscreened exact exchange; the middle-range hybrid HISS; or plain r²SCAN, whose gap is too narrow. The cell has 160 sites, on r²SCAN's lattice, with one mean-value k-point and smooth cutoffs centred on 510 eV (HSE06 and HISS) and 540 eV (DD-r²SCAN and r²SCAN). Each charge's start came from a search of many sites, shapes and spins in r²SCAN and HSE06. HSE06 relaxed those starts. To find two states that a downhill path joins, one charge's structure is then given the other charge and relaxed. Each method relaxed both states at those spins, and followed each along the line through the minima, with closed shells kept unpolarised. Lower electronic states were searched for at both minima's structures, and not at the other points. The points take a looser SCF tolerance than the default, which moved a test's energy by under 0.2 meV. Where the carrier leaves its orbital on the defect, the difference of the two curves is extended as a straight line. Levels have Kumagai and Oba's correction (Phys. Rev. B 89, 195205), and count from that method's own band edges. The ions beyond the cell are added, as a second vibration that a point charge displaces, to the relaxation energies, Huang–Rhys factors, light, barriers and cross-sections. Cross-sections follow Alkauskas, Yan and Van de Walle (Phys. Rev. B 90, 075202), on each method's anharmonic curves. All take HSE06's electron–phonon coupling with the bands within 26 meV of the edge, uncorrected for the cell's charge, and a point charge's Sommerfeld factor at HSE06's harmonic mean mass. That analysis is by our own code. There is no spin–orbit coupling, dispersion term, vibrational entropy or narrowing of the gap by vibrations.", "lab_check": {"result": "This kind missed most of the marks that were set before it was compared with measurements. Only its levels passed. The figures are HSE06's, mostly for Si, Ge and GaN, and no gate oxide or silicon nitride was checked.", "levels": "Passed in HSE06 and DD-r²SCAN, and missed in the other two. 55 of 57 were found, and missed by 0.13 eV on average (10% of the gap), and by up to 0.67. DD-r²SCAN's missed by 0.13, HISS's by 0.18 and r²SCAN's by 0.28. Differences within a host missed by 0.14 eV, which is 90% of their mean size, though those over 0.2 eV had the right sign in 93% of pairs. The only three in oxides (Ga₂O₃ and ZnO) were all about 0.4 eV too shallow (34 to 71% of their depth). HSE06's gaps of GaN and AlN are 8% too narrow, and the other hybrids' 5 to 16% too wide. Oxides' gaps may be further off.", "relaxation_energies": "Missed. 20 were too large by 0.17 eV on average (53% of the measured mean), as an offset and not a factor, and the other hybrids' were larger still. In GaN about 0.07 eV of that comes from how the measured ones are defined. Changes within a host were good to 28%, and those over 0.1 eV had the right sign in 96% of pairs. Ten phonon energies were 37% too low, largely as they leave out the ions beyond the cell.", "light": "Missed. All 16 energies were too low, by 0.45 eV on average (17%; DD-r²SCAN's missed by 12% and HISS's by 11%) and by up to 1.3 in ZnO, though changes over 0.2 eV within a host all had the right sign. Ten widths in GaN were within 11% on average, but their order was unreliable.", "cross_sections": "Missed badly. 30 of 44 got a value. The 16 that release under three times their relaxation energy were off by a median factor of 10, and by up to 10⁵. The other 14 were off by a median factor of about 6,000, and by up to 10¹⁰ or more, nearly all too low, as were all 7 at attractive centres.", "barriers": "Missed. The cross-sections' own had a value for only 11, which missed by 0.02 eV on average, or as much as their size. Of the 16 classical barriers on the curves, 8 were under 0.1 eV, and the rest were 0.12 to 2.3 eV. So a high barrier or a small cross-section here doesn't show that the real capture is slow."}, "known_error": "A random sample, of 69 levels of 25 defects, was repeated in HSE06 in a cell about twice as large, at one k-point. In gaps over 2 eV the levels moved by 0.3% of the gap on average, the relaxation energies by 1.5% of their mean and the barriers by 5% of theirs. In narrower gaps those were 1.3%, 7% and 27%, the last mostly in a few cases. Cross-sections typically moved under twofold, but at worst by over 10⁵ (in Ge). By the later, fuller set of those repeats, about one in nine distances between the minima, and one in seven Huang–Rhys factors, moved by 10% or more. Searching 26 crossings in all coordinates changed their barriers by about 20% of their mean, and lowered 5 by over 0.1 eV. In a small cell, VASP's HSE06 repeated 172 sums of the two relaxation energies to 0.3% of their mean in the wider gaps, and to 0.5% in the narrower. In one more it ended in another electronic state, and was 55% higher. A barrier that rests on an extended curve is rough. Searching 47 defects again, with three times the random moves, found a state that was over 0.1 eV lower at 5 of their 154 stable charges (3%), all in oxides.", "definitions": "Q is the mass-weighted distance along the straight line from the higher charge's minimum (x = 0) to the lower's (x = 1). A charge's relaxation energy is its energy at the other's structure above its own minimum. Its phonon energy is from the cell's curvature along Q about that minimum, and its Huang–Rhys factor counts the phonons in its relaxation. A barrier on the curves is the least classical energy at which the two states meet, with the carrier at its band's edge. Tunnelling or a crossing off the line can make a real activation energy far lower, and a repulsive centre's field adds to it. Marcus's is (released − λ)²/4λ, for the mean relaxation energy λ, where the two are within twofold. A capture is inverted if it releases more than the final charge's relaxation energy. Light's energies are vertical ones, between the level and that band's edge. They're given where they lie in the gap and both charges keep the carrier on the defect, and don't show that it glows. A width is at half height, for a Gaussian. It takes one vibration along the line for all those in the cell, and so is narrower than they would give wherever soft and stiff ones both take part. A cross-section is for direct capture by many phonons alone, into one final structure, and is the coefficient over √(3kT/m), with the density-of-states mass. It leaves out capture through excited or hydrogen-like states, other vibrations, Auger capture and light, so a real one can be far larger. The carrier is taken to be in its band, though many oxides trap holes by themselves. A host's atom between the sites, with an empty site beside it, has sometimes just swung aside by about 1 Å, with its bonds whole. A small v is a vacancy.", "notes_with_values_in_HSE06_unless_they_name_another_method": ["Some of these results are doubtful; see the notes after them."], "band_gap_eV": {"HSE06": 6.54, "DD-r²SCAN": 8.62, "HISS": 7.81, "r²SCAN": 5.69}, "level_above_valence_band_eV": {"HSE06": 2.65, "DD-r²SCAN": 3.52, "HISS": 3.04, "r²SCAN": 1.98}, "distance_between_the_minima_u½Å": {"HSE06": 1.1, "DD-r²SCAN": 1.13, "HISS": 1.12, "r²SCAN": 1.07}, "longest_move_of_an_atom_Å": {"HSE06": 0.1, "DD-r²SCAN": 0.11, "HISS": 0.11, "r²SCAN": 0.1}, "part_of_each_relaxation_energy_from_ions_beyond_the_cell_eV": 0.42, "states": [{"charge": 3, "net_spin_μB": 0, "structure_in_HSE06": "One Nb lies on a 6-fold site of Mg, with 6 O at 1.98 Å.", "relaxation_energy_eV": {"HSE06": 1.25, "DD-r²SCAN": 1.34, "HISS": 1.34, "r²SCAN": 1.19}, "phonon_energy_meV": {"HSE06": 79, "DD-r²SCAN": 80, "HISS": 81, "r²SCAN": 77}, "Huang_Rhys_factor": {"HSE06": 15.0, "DD-r²SCAN": 16.0, "HISS": 16.0, "r²SCAN": 15.0}}, {"charge": 2, "net_spin_μB": 1, "structure_in_HSE06": "One Nb lies on a 6-fold site of Mg, with 6 O at 2.00 to 2.09 Å.", "relaxation_energy_eV": {"HSE06": 1.27, "DD-r²SCAN": 1.36, "HISS": 1.36, "r²SCAN": 1.21}, "phonon_energy_meV": {"HSE06": 76, "DD-r²SCAN": 77, "HISS": 78, "r²SCAN": 75}, "Huang_Rhys_factor": {"HSE06": 16.0, "DD-r²SCAN": 17.0, "HISS": 17.0, "r²SCAN": 15.0}}], "electron_capture": {"reaction": "Nb_Mg(+3) + e⁻ → Nb_Mg(+2)", "centre": "attractive", "energy_released_eV": {"HSE06": 3.89, "DD-r²SCAN": 5.1, "HISS": 4.77, "r²SCAN": 3.71}, "barrier_rests_on_an_extended_curve_in": "HSE06, DD-r²SCAN, HISS and r²SCAN", "barrier_on_the_curves_eV": {"DD-r²SCAN": "over 2.5"}, "Marcus's_barrier_eV": {"HSE06": 1.36, "DD-r²SCAN": "over 2.5", "HISS": 2.16, "r²SCAN": 1.32}, "emitted_light_eV": {"HSE06": 2.62, "DD-r²SCAN": 3.74, "HISS": 3.4, "r²SCAN": 2.5}, "its_width_at_0_K_eV": {"r²SCAN": 0.71}, "absorbed_light_that_frees_the_carrier_eV": {"HSE06": 5.14, "DD-r²SCAN": 6.44, "HISS": 6.1, "r²SCAN": 4.9}, "doubts_on_the_cross_section": "In HSE06 the capture releases over three times its relaxation energy, where one vibration gives far too little, and other routes usually take over. The coupling along the line is very weak, as it is where symmetry forbids it, so other vibrations, or a band just past the edge, may carry the capture. An attractive centre often captures much faster through its hydrogen-like states.", "direct_multiphonon_cross_section_at_300_K_cm²": {"HSE06": "under 1e-24", "DD-r²SCAN": "under 1e-24", "HISS": "under 1e-24", "r²SCAN": "under 1e-24"}, "in_HSE06": {"coupling_eV_per_u½Å": 0.0, "coupling_taken_at": "Nb_Mg(+2)", "Sommerfeld_factor_at_300_K": 30.0}}, "hole_capture": {"reaction": "Nb_Mg(+2) + h⁺ → Nb_Mg(+3)", "centre": "repulsive", "energy_released_eV": {"HSE06": 2.65, "DD-r²SCAN": 3.52, "HISS": 3.04, "r²SCAN": 1.98}, "Marcus's_barrier_eV": {"HSE06": 0.38, "DD-r²SCAN": 0.88, "HISS": 0.53, "r²SCAN": 0.13}, "emitted_light_eV": {"HSE06": 1.4, "DD-r²SCAN": 2.18, "HISS": 1.71, "r²SCAN": 0.79}, "its_width_at_0_K_eV": {"HSE06": 0.73, "DD-r²SCAN": 0.76, "HISS": 0.77}, "absorbed_light_that_frees_the_carrier_eV": {"HSE06": 3.92, "DD-r²SCAN": 4.88, "HISS": 4.41, "r²SCAN": 3.19}, "doubts_on_the_cross_section": "The coupling along the line is very weak, as it is where symmetry forbids it, so other vibrations, or a band just past the edge, may carry the capture. A point charge overstates the repulsion of so heavy or weakly screened a carrier.", "direct_multiphonon_cross_section_at_300_K_cm²": {"HSE06": "under 1e-24", "DD-r²SCAN": "under 1e-24", "HISS": "under 1e-24", "r²SCAN": "under 1e-24"}, "in_HSE06": {"coupling_eV_per_u½Å": 0.0, "coupling_taken_at": "Nb_Mg(+2)", "Sommerfeld_factor_at_300_K": 5.8e-06}}, "agreement_between_methods": {"the_level_lies": {"in the gap's lower half": "HSE06, DD-r²SCAN, HISS and r²SCAN"}, "the_lower_barrier_on_the_curves_is": {"the hole's": "HSE06, DD-r²SCAN, HISS and r²SCAN"}, "the_electron's_capture_is": {"inverted": "HSE06, DD-r²SCAN, HISS and r²SCAN"}, "the_hole's_capture_is": {"inverted": "HSE06, DD-r²SCAN, HISS and r²SCAN"}, "range_of_λ_among_the_hybrids_as_percent_of_its_mean": 7}, "atoms_in_HSE06": {"orbital_that_takes_the_carrier": "By Löwdin's projections at x = 0.5 and one k-point, which can make like atoms differ, it has 74% on Nb1 (mostly d), 5% on O1 (mostly p), 5% on O3 (mostly p), 5% on O5 (mostly p) and 5% on O6 (mostly p), and 0% on the half of the atoms that is furthest from the defect.", "bonds_and_near_distances_that_change_most_Å_from_+3_to_+2": ["Mg4–O6 2.304 → 2.167", "O5–Mg3 2.304 → 2.167", "Mg2–O3 2.301 → 2.165", "O1–Mg1 2.301 → 2.165", "O6–Nb1 1.983 → 2.086", "O5–Nb1 1.983 → 2.086"], "columns": "atom | place at x = 0, in Å from the defect's middle | move to x = 1, in Å | moments at x = 0 and 1, in μB | Bader charges likewise", "nearest_atoms": ["Nb1 | 0.00 0.00 0.00 | 0.00 0.00 0.00 | 0.00 0.74 | 2.91 2.47", "O1 | 1.98 0.00 0.00 | 0.10 0.00 0.00 | 0.00 0.05 | -1.53 -1.61", "O2 | 0.00 0.00 1.98 | 0.00 0.00 0.01 | 0.00 -0.01 | -1.53 -1.56", "O3 | -1.98 0.00 0.00 | -0.10 0.00 0.00 | 0.00 0.05 | -1.53 -1.61", "O4 | 0.00 0.00 -1.98 | 0.00 0.00 -0.01 | 0.00 -0.01 | -1.53 -1.56", "O5 | 0.00 -1.98 0.00 | 0.00 -0.10 0.00 | 0.00 0.05 | -1.53 -1.61", "O6 | 0.00 1.98 0.00 | 0.00 0.10 0.00 | 0.00 0.05 | -1.53 -1.61", "Mg1 | 4.28 0.00 0.00 | -0.03 0.00 0.00 | 0.00 0.00 | 1.74 1.74", "Mg2 | -4.28 0.00 0.00 | 0.03 0.00 0.00 | 0.00 0.00 | 1.74 1.74", "Mg3 | 0.00 -4.29 0.00 | 0.00 0.03 0.00 | 0.00 0.00 | 1.74 1.74", "Mg4 | 0.00 4.29 0.00 | 0.00 -0.03 0.00 | 0.00 0.00 | 1.74 1.74"]}, "curves_in_HSE06": {"columns": "x | Q in u½Å | the cell's energy in eV above its own minimum, of Nb_Mg(+3) | of Nb_Mg(+2). Brackets mark a point that the curve leaves out, as one charge's electrons are changing their state there or before it, and a dash one that wasn't obtained.", "points": ["-1.59 | -1.75 | 2.620 | –", "-1.19 | -1.31 | 1.416 | –", "-0.80 | -0.88 | 0.614 | –", "-0.40 | -0.44 | 0.149 | (1.606)", "0.00 | 0.00 | 0.000 | (0.850)", "0.25 | 0.27 | 0.055 | 0.479", "0.50 | 0.55 | 0.216 | 0.211", "0.75 | 0.82 | 0.477 | 0.052", "1.00 | 1.10 | 0.834 | 0.000", "1.41 | 1.55 | 1.617 | 0.137", "1.86 | 2.04 | 2.749 | 0.597", "2.79 | 3.07 | 5.986 | 2.607"]}, "host_crystal": {"primitive_cell_Å": ["2.1019 -2.1019 0.0000", "-2.1019 0.0000 -2.1019", "2.1019 2.1019 0.0000"], "supercell_matrix": [[1, 4, 5], [-1, -2, 3], [3, -2, -1]], "nearest_image_Å": 12.6, "means_over_directions_in_r²SCAN": {"optical_permittivity": 3.01, "static_permittivity": 9.8, "mean_longitudinal_optical_phonon_meV": 89}, "masses_of_one_band_and_valley_in_HSE06": {"electron": {"density_of_states": 0.36, "harmonic_mean": 0.36}, "hole": {"density_of_states": 2.3, "harmonic_mean": 0.86}}}, "notes_on_the_results": {"notes_with_values_in_HSE06_unless_they_name_another_method": ["In HSE06, DD-r²SCAN and HISS the carrier changes its orbital on the defect between the minima. The curves keep to one orbital, so barriers beyond that change are less sure."]}, "run_times": ["HSE06 relaxation and search for lower electronic states in our DFT code, 3 runs (160 atoms): 17 to 40 s each on one H100.", "HSE06 in our DFT code: both charges' relaxations, the points of both curves, and the searches for lower electronic states (160 atoms): 206 s on one H100.", "HSE06 relaxation of the perfect supercell, and band edges in the primitive cell, in our DFT code (160 atoms): 14 s on one H200.", "HSE06 electron–phonon couplings with the band edges in our DFT code (160 atoms): 119 s on one H100.", "DD-r²SCAN in our DFT code: both charges' relaxations, the points of both curves, and the searches for lower electronic states (160 atoms): 263 s on one H100.", "DD-r²SCAN relaxation of the perfect supercell, and band edges in the primitive cell, in our DFT code (160 atoms): 20 s on one H200.", "HISS in our DFT code: both charges' relaxations, the points of both curves, and the searches for lower electronic states (160 atoms): 383 s on one H100.", "HISS relaxation of the perfect supercell, and band edges in the primitive cell, in our DFT code (160 atoms): 35 s on one H200.", "r²SCAN in our DFT code: both charges' relaxations, the points of both curves, and the searches for lower electronic states (160 atoms): 1,014 s on 32 vCPUs (AMD EPYC 9755).", "r²SCAN relaxation of the perfect supercell, and band edges in the primitive cell, in our DFT code (160 atoms): 13 s on 32 vCPUs (AMD EPYC)."]}